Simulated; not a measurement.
{"formula": "Al2O3", "space_group": "R-3c", "property": "point defect", "of": {"defect": "interstitial Li"}, "method": {"name": "r²SCAN supercell at one k-point, searched from several starting structures in PBEsol, corrected for its size, and set against HSE06's band edges, with the energies of the states that are stable or nearly so from a larger supercell of 190 atoms", "program": "VASP 6.6.1, with our DFT code for the band edges and the permittivity, and pydefect 0.10.1 for the correction", "known_error": "This sort of defect wasn't checked systematically, but donors' levels deeper than 0.1 eV were 0.4 eV from measured ones on average, and anion vacancies' 0.6 eV; formation energies were 0.5 eV off for Schottky and Frenkel pairs, nearly all in halides, and a like calculation of neutral oxygen vacancies was 0.8 eV off; those tests had no larger supercell."}, "notes": ["Charges from +1 to −1 were calculated, in a supercell of 80 atoms whose images lie 9.5 Å apart. There, at one mean-value k-point, away from Γ, VASP relaxed five defect structures with PBEsol, and then, with r²SCAN, the best at each charge that the defect held. A relaxation stops, often at its first step in the second functional, once it is predicted to gain under 4 meV more in the first or 8 meV in the second, and that gain is counted. One that runs out of steps may have up to 50 meV left. The size correction (after Kumagai and Oba) uses a static permittivity of 9.3 to 11.3 by axis.", "The remaining notes are on the crystal's structure and ground state.", "The gap in r²SCAN is typically 20 to 30% too narrow, by our tests."], "caution": "Some of these results are doubtful; see the notes after them.", "values": {"host_band_gap_eV": 8.09, "stable_charges": [1, 0], "transition_levels": [{"charges": "+1/0", "above_valence_band_eV": 8.04, "below_conduction_band_eV": 0.05, "kind": "shallow donor"}], "formation_energy_with_fermi_level_at_valence_band_top_eV": {"+1": -2.8, "0": 5.24}, "formation_energy_with_fermi_level_in_mid_gap_eV": 1.24, "growth_for_these_energies": {"favours_the_defect": "most", "chemical_potentials_from_elements_at_0_K_eV": {"Li": -1.18}, "in_equilibrium_with": ["elemental Al", "solid LiAl₅O₈ from the Materials Project"]}}, "structure": {"cell": {"a": 4.759, "c": 12.995}, "sites": [["Al", "12c", 0, 0, 0.1481], ["O", "18e", 0.3064, 0, 0.25]], "relaxed_in": "r²SCAN", "starting_structure": "a measured one from the Crystallography Open Database"}, "ground_state": {"method": "r²SCAN", "program": "our DFT code", "energy_above_hull_meV_per_atom": 0, "magnetic_order": "none"}, "notes_on_the_results": {"notes": ["Aligned by the mean electrostatic potential, HSE06's valence-band top lies 0.89 eV below r²SCAN's, and its conduction-band bottom 0.05 eV above r²SCAN's, whose gap is 7.16 eV with the supercell's settings. Unless it is said below, a deep level stays put while those edges move, so its depth changes by that edge's shift.", "With r²SCAN, VASP also relaxed the states that are stable or nearly so in a larger supercell, of 190 atoms whose images lie 12.7 Å apart, and corrected them likewise. That changed their energies by +0.01 eV at +1. The results include those changes, while the structures and any other state's energy are the first cell's. Counting from the valence-band top, the first cell alone gave (+1/0) shallow, about 0.054 eV from the conduction-band bottom by a hydrogen-like model.", "The level (+1/0) is shallow: no deeper state of its electron was found by a search that began in PBEsol, and a hydrogen-like model with a calculated band mass of 0.39 free-electron masses binds it by roughly 0.054 eV.", "At a charge of +1, it has 6 O at 1.92 to 1.96 Å and 2 Al at 2.15 Å.", "From its element at 0 K, whatever else that would form, it costs 1.18 eV less.", "O₂ is taken as no richer than at 1000 K and 1 bar, and all else is at 0 K. With the Fermi level less than 2.80 eV above the valence-band top its energy is below zero, so it would form until it had pushed the Fermi level back.", "Only the nearest neighbours are listed, so longer bonds may be left out. HSE06 often makes so wide a gap too narrow, by a few tenths of an eV or, in the widest, by over 2 eV, so levels may lie further from one edge or both than is given, and one just inside the true gap may be missed. The edges' error also passes into the formation energies of charged states, and of those with a shallow or localised carrier."]}, "run_times": {"this_property": ["Our DFT code, r²SCAN single point (10 atoms, 100 k-points): 6 s on 4 vCPUs (Intel Xeon).", "Our DFT code, HSE06 single point with band energies (10 atoms, 4×4×4 k-mesh, bands at 1 k-point): 9 s on 16 vCPUs (AMD EPYC).", "Our DFT code, r²SCAN single point with band energies (10 atoms, 6×6×6 k-mesh, bands at 4 k-points): 5 s on 4 vCPUs (Intel Xeon).", "Our DFT code, r²SCAN DFPT Γ-point phonons, permittivity and Born charges with their ground state (10 atoms, 100 k-points, 100-point k-mesh for the density and further k-points of its own for the field's response): 9 s on 16 vCPUs (AMD EPYC).", "pydefect, finite-size charge corrections, 9 runs: 2 to 3 s each on 4 vCPUs, summing to 20 s.", "Its runs, timed or not, include those on the perfect crystal, and any on an element, but not those behind its hull of competing phases."]}}